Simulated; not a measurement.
{"formula": "NbMnRuIr", "space_group": "F-43m", "property": "relaxed structure and formation energy", "method": {"name": "r²SCAN", "program": "dft", "known_error": "On magnetic metals in our tests, it missed measured formation enthalpies by 0.08 eV per atom and volumes by 2% on average. Its competing phases and elements may have used any of our builds. Put on one zero, their energies agreed within 0.13 meV per atom in nine of ten, but about one magnetic run in fifty ended in another state."}, "notes": ["A learned potential took the relaxation's first steps, and DFT finished it. No distortion of lower symmetry was looked for, except any that an order of spins or orbitals brings, so the crystal may be unstable against one.", "In our tests the cohesive energies of 22 transition metals missed by 0.4 eV per atom on average, and a compound carries its elements' errors in proportion.", "The states at the Fermi level are averaged over about 0.1 eV.", "Our list of phases has no other structure of this formula, so none was compared.", "r²SCAN can give a metal moments that are too large, or that the real one lacks, and can choose the wrong order."], "values": {"formation_energy_eV_per_atom": -0.47, "energy_above_hull_meV_per_atom": 0, "cohesive_energy_eV_per_atom": 6.24, "band_gap_eV": 0.0, "states_at_fermi_level_per_eV_per_atom": 0.16, "unenhanced_sommerfeld_coefficient_mJ_per_K2_per_mol_of_atoms": 0.37, "density_g_per_cm3": 12.17, "volume_Å3_per_atom": 15.05, "magnetic_order": "ferromagnetic", "kind_of_order_is_decided_in_this_method": true, "net_moment_μB_per_formula_unit": 4.89, "formation_energy_with_spin_orbit_eV_per_atom": -0.466, "band_gap_with_spin_orbit_eV": 0.0, "states_at_fermi_level_with_spin_orbit_per_eV_per_atom": 0.16, "dimensions_of_bonding": 3, "is_polar": false, "nearest_neighbours_Å": {"Mn–Ru": 2.69, "Nb–Ir": 2.69, "Nb–Ru": 2.69}, "neighbours": {"Nb": "4 Ru at 2.69 Å, 4 Ir at 2.69 Å and 6 Mn at 3.11 Å", "Mn": "4 Ru at 2.69 Å, 4 Ir at 2.69 Å and 6 Nb at 3.11 Å", "Ru": "4 Nb at 2.69 Å, 4 Mn at 2.69 Å and 6 Ir at 3.11 Å", "Ir": "4 Nb at 2.69 Å, 4 Mn at 2.69 Å and 6 Ru at 3.11 Å"}, "lowest_mixture_of_other_formulas": [{"formula": "NbMnRu2", "space_group": "Fm-3m", "share_of_atoms": 0.394, "formation_energy_eV_per_atom": -0.312, "structure_is_from": "the Materials Project"}, {"formula": "Nb2RuIr3", "space_group": "Cmmm", "share_of_atoms": 0.318, "formation_energy_eV_per_atom": -0.595, "structure_is_from": "Alexandria"}, {"formula": "Mn2Ir", "space_group": "Cmmm", "share_of_atoms": 0.227, "formation_energy_eV_per_atom": -0.42, "structure_is_from": "our own calculations"}, {"formula": "Nb3Ir", "space_group": "Pm-3n", "share_of_atoms": 0.061, "formation_energy_eV_per_atom": -0.487, "structure_is_from": "the Materials Project"}], "energy_above_that_mixture_meV_per_atom": -33}, "structure": {"cell": {"a": 6.221}, "sites": [["Nb", "4a", 0, 0, 0], ["Mn", "4b", 0.5, 0.5, 0.5], ["Ru", "4c", 0.25, 0.25, 0.25], ["Ir", "4d", 0.75, 0.75, 0.75]], "relaxed_in": "r²SCAN", "before_relaxation": {"source": "a calculated one from the Alexandria database", "space_group": "F-43m", "cell": {"a": 6.252}, "sites": [["Nb", "4a", 0, 0, 0], ["Mn", "4b", 0.5, 0.5, 0.5], ["Ru", "4c", 0.25, 0.25, 0.25], ["Ir", "4d", 0.75, 0.75, 0.75]]}}, "notes_on_the_results": {"notes": ["The values with spin–orbit coupling rest on a further run, with no atom moved and the spins started along c. All the others leave it out. The coupling's change in the states at the Fermi level is only rough, above all near a band's edge, since its tetrahedra aren't corrected for the bands' curvature.", "The hull is built from a list of measured and predicted phases of these elements, in the same method. Most of those were relaxed by a learned potential and then loosely by DFT, which in a few left the potential's cell as it was. Where a further search of such a phase's structure and magnetic order ended lower and lowers the hull, that result counts.", "The formation energy is relative to bcc Nb, antiferromagnetic δ-Mn (lower in r²SCAN than its usual form), hcp Ru and fcc Ir.", "Its electrons could fill whole bands, but these overlap the next by at least 1.54 eV."]}, "run_times": {"relaxation_and_ground_state": ["The learned potential PET-OMat, first guess at the structure, which DFT may not use (4 atoms): 5 s on 4 vCPUs (Intel Xeon).", "r²SCAN single point, 6 runs (spin-polarised): from 6 s (4 atoms, 6×6×6 k-mesh) to 27 s (8 atoms, 512 k-points, light settings) on 4 vCPUs (AMD EPYC), summing to 83 s.", "r²SCAN single point, 3 runs (spin-polarised): from 14 s (8 atoms, 864 k-points) to 20 s (16 atoms, 256 k-points, light settings) on 16 vCPUs (AMD EPYC), summing to 49 s.", "r²SCAN relaxation (4 atoms, 9×9×9 k-mesh, spin-polarised, 3 steps): 13 s on 4 vCPUs (AMD EPYC).", "r²SCAN relaxation, 3 runs (spin-polarised): from 8 s (8 atoms, 338 k-points, 4 steps) to 18 s (8 atoms, 864 k-points, 4 steps) on 16 vCPUs (AMD EPYC), summing to 35 s.", "r²SCAN single point with band energies (4 atoms, 15×15×15 k-mesh, bands at 132 k-points, spin-polarised): 28 s on 4 vCPUs (AMD EPYC).", "r²SCAN single point with density of states (4 atoms, 13×13×13 k-mesh, spin-polarised): 14 s on 4 vCPUs (AMD EPYC).", "r²SCAN+SOC single point with density of states (4 atoms, 13×13×13 k-mesh): 30 s on 16 vCPUs (AMD EPYC).", "Together these used 40 vCPU-minutes."]}}